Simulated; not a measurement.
{"formula": "Ba(AsF6)F", "space_group": "P-1", "property": "Seebeck coefficient against doping and temperature", "of": {"carriers": "holes"}, "method": {"name": "Boltzmann equation at a constant relaxation time, on HSE06's bands with spin–orbit coupling, as our own script fitted them to its levels and r²SCAN's", "program": "The DFT code and BoltzTraP2 26.3.1", "known_error": "In our only tests with gaps over 1 eV in r²SCAN, on three oxides and TiCoSb, whose gaps reach 2.2 eV, it fell short of all 14 measured coefficients, typically by a third."}, "notes": ["BoltzTraP2 interpolated the bands from 257 k-points that symmetry leaves distinct, and misses further points near the edges by about 1 meV.", "Each mass is that of one parabolic band with as many holes and the same conductivity or Seebeck coefficient.", "While one sign of carrier conducts, the coefficient depends on how the relaxation time changes with energy, and not on its length. The second set of values has scattering in proportion to the density of states, which in doped crystals missed measurements by more, nearly always falling short, and sometimes had the wrong sign.", "The highest power factor is sought among the dopings of 10¹⁷ to 10²¹ per cm³ that give the coefficient the carriers' own sign, and leave the Fermi level within 0.5 eV of the gap.", "Doping only moves the Fermi level in the static crystal's bands, which is crude at 10²¹ per cm³. Phonon drag and polarons are left out, and whether the crystal can be so doped or so heated isn't calculated.", "The remaining notes are on the crystal's structure and ground state.", "The gap of a halide in r²SCAN is typically 25 to 35% too narrow, by our tests."], "caution": "Some of these results are doubtful; see the notes after them.", "structure": {"cell": {"a": 4.75, "b": 7.469, "c": 7.633, "alpha": 106.83, "beta": 102.17, "gamma": 90.23}, "sites": [["Ba", "2i", 0.1691, 0.3368, 0.2783], ["As", "2i", 0.3543, 0.1872, 0.7902], ["F", "2i", 0.0882, 0.0642, 0.846], ["F", "2i", 0.1305, 0.1816, 0.5783], ["F", "2i", 0.212, 0.3956, 0.9007], ["F", "2i", 0.2851, 0.5809, 0.5994], ["F", "2i", 0.3776, 0.6884, 0.2565], ["F", "2i", 0.4258, 0.7995, 0.9905], ["F", "2i", 0.4899, 0.977, 0.6895]], "relaxed_in": "r²SCAN", "starting_structure": "a guess, made by putting other elements into another crystal's structure, and relaxing or resizing it with learned potentials"}, "values": {"net_doping_per_cm3": [1e+18, 1e+19, 1e+20, 1e+21], "seebeck_coefficient_microvolt_per_K": {"300 K": [712, 513, 313, 99], "600 K": [735, 536, 336, 124], "900 K": [755, 556, 357, 153]}, "seebeck_coefficient_with_scattering_by_density_of_states_microvolt_per_K": {"300 K": [751, 552, 352, 130], "600 K": [755, 557, 356, 136], "900 K": [756, 557, 357, 143]}, "seebeck_coefficient_by_axis_microvolt_per_K": {"best conducting": {"300 K": [712, 513, 313, 99], "600 K": [735, 536, 336, 124], "900 K": [754, 556, 356, 152]}, "second": {"300 K": [727, 530, 334, 155], "600 K": [965, 772, 576, 390], "900 K": [1037, 839, 639, 426]}, "third": {"300 K": [717, 521, 326, 179], "600 K": [961, 764, 567, 376], "900 K": [987, 789, 589, 375]}}, "conductivity_over_relaxation_time_1e18_per_ohm_m_s": {"300 K": [0.009, 0.09, 0.9, 8.8], "600 K": [0.0084, 0.084, 0.83, 7.9], "900 K": [0.0072, 0.072, 0.71, 6.5]}, "conductivity_over_relaxation_time_by_axis_1e18_per_ohm_m_s": {"best conducting": {"300 K": [0.027, 0.27, 2.7, 27], "600 K": [0.025, 0.25, 2.5, 24], "900 K": [0.021, 0.21, 2.1, 19]}, "second": {"300 K": [6.1e-06, 6.1e-05, 0.00061, 0.0065], "600 K": [1.4e-05, 0.00014, 0.0014, 0.02], "900 K": [4.2e-05, 0.00042, 0.0044, 0.059]}, "third": {"300 K": [2.7e-06, 2.7e-05, 0.00027, 0.0026], "600 K": [6.2e-06, 6.3e-05, 0.00064, 0.0094], "900 K": [1.7e-05, 0.00017, 0.0017, 0.023]}}, "fermi_level_below_the_valence_band_top_eV": {"300 K": [-0.17, -0.11, -0.05, 0.03], "600 K": [-0.37, -0.25, -0.13, 0.02], "900 K": [-0.58, -0.4, -0.22, -0.01]}, "conductivity_mass_in_electron_masses": {"300 K": [3.1, 3.1, 3.1, 3.2], "600 K": [3.4, 3.4, 3.4, 3.6], "900 K": [3.9, 3.9, 4.0, 4.4]}, "seebeck_mass_in_electron_masses": {"300 K": [5.4, 5.4, 5.3, 3.5], "600 K": [3.2, 3.2, 3.2, 2.4], "900 K": [2.5, 2.5, 2.5, 2.1]}, "highest_power_factor_over_relaxation_time_1e10_W_per_m_K2_s": {"300 K": 13, "600 K": 15, "900 K": 16}, "doping_at_that_power_factor_per_cm3": {"300 K": 4e+20, "600 K": 5e+20, "900 K": 6e+20}, "seebeck_coefficient_at_that_power_factor_microvolt_per_K": {"300 K": 189, "600 K": 192, "900 K": 195}, "gap_of_these_bands_eV": 6.38}, "ground_state": {"method": "r²SCAN", "program": "dft", "energy_above_hull_meV_per_atom": 0, "magnetic_order": "none"}, "notes_on_the_results": {"notes": ["The bands are r²SCAN's, corrected by a fit to HSE06's own levels at 40 k-points. Near the edges the fit misses a point that is left out of it by about 2 meV, on average.", "The bands have a gap of 6.38 eV, against a gap of 4.95 eV in r²SCAN with spin–orbit coupling.", "Within 0.3 eV of their top, the valence bands have maxima at Γ (one valley).", "The values without an axis are for grains of all orientations side by side. In so low a symmetry the axes are the conductivity's principal ones, which are found anew at each doping and temperature. It can conduct under 5% as well along the second and along the third as it does at best, so the coefficient there is of little use."]}, "run_times": {"this_property": ["r²SCAN+SOC single point with band energies, 5 runs (18 atoms, 45 k-points): from 18 s (bands at 10 k-points) to 45 s (bands at 72 k-points) on 16 vCPUs (AMD EPYC), summing to 3.0 min.", "Gaussian-process model of a hybrid's correction to the bands, 3 runs: 2 to 3 s each on 4 vCPUs (AMD EPYC), summing to 8 s.", "HSE06+SOC single point with band energies, 2 runs (18 atoms, 16 k-points, light settings): 99 s (bands at 12 k-points) and 1.9 min (bands at 18 k-points) on 16 vCPUs (AMD EPYC).", "BoltzTraP2, band interpolation and Boltzmann transport (18 atoms, 8 bands, 257 irreducible k-points): 6 s on 4 vCPUs (AMD EPYC).", "BoltzTraP2, band interpolation and search for valleys (18 atoms, 8 bands, 257 irreducible k-points): 3 s on 4 vCPUs (AMD EPYC).", "Together these used 1.8 vCPU-hours."]}}